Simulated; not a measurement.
{"reaction": "SiMe3(NEt2) + H2O → SiMe3(OH) + HNEt2", "what": "Exchange of NEt2 in (diethylamino)trimethylsilane with H2O, in the gas", "ligands": {"Me": "methyl", "NEt2": "diethylamido", "OH": "hydroxo"}, "about": "Each species is calculated as one uncharged molecule in vacuum, in its lowest form found, whatever its form in a real solid, liquid or vapour. Molecules are chosen to fill series, and some have never been made.", "series": ["Exchange of X in SiMe3X with H2O, in the gas", "Exchange of NEt2 in Si(NEt2)Z3 with H2O, in the gas", "Exchange of NEt2 in SiMe3(NEt2) with a co-reactant, in the gas"], "method": {"program": "The DFT code, in Gaussian basis sets, with all electrons and scalar relativity (X2C).", "structures": "Shapes, conformers and spins were searched with the learned potential OrbMol-v2. The lowest few of each spin were then relaxed in PBE0-D3(BJ), which also gave the harmonic vibrations. That used x2c-TZVPPall on C and H, and the energies' basis on other atoms.", "energies": "Single points on those structures, each with a search for lower electronic states, in x2c-TZVPPall (quadruple zeta from K on) with added diffuse functions, and with no counterpoise correction. Open shells are unrestricted, and so is a singlet where that lowers it. Each species has the spin that is lowest in ωB97M-V, which is the main method. ωB97M(2) is a double hybrid.", "CCSD(T)": "On restricted Hartree–Fock orbitals, in x2c-TZVPPall, plus MP2's change on going to x2c-QZVPPall with added diffuse functions. Hf to Hg instead have cc-pwCVTZ-PP and cc-pwCVQZ-PP, with core potentials. The valence is correlated, with any shells just under it, and the rest is frozen. It isn't extrapolated to a complete basis.", "thermal_terms": "An ideal gas at 1 bar, of rigid rotors with PBE0-D3(BJ)'s unscaled harmonic vibrations. The entropy of modes under about 100 cm⁻¹ is damped by Grimme's formula. Only one conformer counts, so entropies and free energies of floppy molecules are rough. All the methods share these terms, and the spin–orbit shift.", "charges_and_bond_orders": "Intrinsic charges and spin populations come from the DFT code's own form of intrinsic atomic orbitals, and bond orders are Wiberg–Mayer indices in similar orbitals.", "spin_orbit_coupling": "Only degenerate radicals' first-order lowering is counted, from their PBE0 orbitals, or for a free atom from the DFT code's built-in PBE atom."}, "check_against_measurements": "This reaction counts as unchecked, as the check had too few cases like it. On 30 measured exchange enthalpies (nearly all the mean, per ligand, of replacing all of a centre's halides, methyls or hydrides with HF or water), ωB97M-V is off by a mean of 5 kJ/mol (11%), and passes the marks that were set beforehand.", "check_of_the_search": "Of 139 random reactions that were searched again, with 2.5 times the effort and other random starts, 0 of 263 species and 2 of 32 saddles came out over 4 kJ/mol lower. The largest fall in a barrier was 41 kJ/mol (13%). The reaction enthalpies moved by a mean of 0.1 kJ/mol (0.04%). That leaves out 1 whose repeat hadn't ended.", "products_less_reactants": {"enthalpy_at_298_K_kJ_per_mol": {"ωB97M-V": -48.2, "PBE0-D3(BJ)": -46.3, "r²SCAN-D4": -54.1, "ωB97M(2)": -48.7, "CCSD(T)": -47.0}, "agreement": "The 5 values agree on its sign. They span 8 kJ/mol, or 16% of ωB97M-V's.", "its_parts_kJ_per_mol": {"ωB97M-V electronic energy": -50.2, "spin–orbit shift": 0.0, "PBE0-D3(BJ) zero-point energy": 5.8, "heating to 298 K": -3.8}, "PBE0-D3(BJ)_entropy_at_298_K_J_per_mol_K": 30, "ωB97M-V_Gibbs_energy_at_1_bar_kJ_per_mol": {"298 K": -57, "500 K": -65, "700 K": -73}, "D3(BJ)_dispersion's_part_of_PBE0's_value_kJ_per_mol": 17.0}, "barrier": {"path": "One step, in the reactant's spin, in which one molecule of the co-reactant binds to the centre, and passes a hydrogen to the leaving ligand's donor atom. No other mechanism was searched, and one may be faster. Any complex of the two reactants isn't calculated here. Where a Lewis acid meets a base such as NH3 or H2O, the barrier from their complex can be higher by 100 kJ/mol or more.", "search": "It's the lowest found in 32 tries with the learned potential OrbMol-v2, refined in PBE0-D3(BJ). Only the potential's own saddle, which lies close by, was followed downhill to both sides.", "check_against_measurements": "This kind of step is unchecked, as the check had no such case. A check on 9 measured activation energies (of β-hydride elimination from alkyls of B, Al and Ga, and of the decay of SiH4, Si2H6 and GeH4) missed its marks, as only 5 gave a saddle in PBE0. With ωB97M-V added for such saddles, 9 of the same cases give one, and ωB97M-V is off by a mean of 10 kJ/mol (6.3%), and most on Si2H6, whose saddle lies under its products. Its changes between like molecules are 83% off, and too few are clear for a verdict.", "from_the_separate_reactants_to_the_saddle_without_tunnelling": {"enthalpy_at_298_K_kJ_per_mol": {"ωB97M-V": 82.9, "PBE0-D3(BJ)": 80.4, "r²SCAN-D4": 74.0, "ωB97M(2)": 85.0, "CCSD(T)": 86.9}, "agreement": "The 5 values agree on its sign. They span 13 kJ/mol, or 16% of ωB97M-V's.", "its_parts_kJ_per_mol": {"ωB97M-V electronic energy": 85.5, "spin–orbit shift": 0.0, "PBE0-D3(BJ) zero-point energy": 3.6, "heating to 298 K": -6.2}, "PBE0-D3(BJ)_entropy_at_298_K_J_per_mol_K": -166, "ωB97M-V_Gibbs_energy_at_1_bar_kJ_per_mol": {"298 K": 133, "500 K": 166, "700 K": 199}, "D3(BJ)_dispersion's_part_of_PBE0's_value_kJ_per_mol": -12.4}, "saddle_in_PBE0-D3(BJ)": {"imaginary_wavenumber_cm⁻¹": 637, "breaking": [{"bond": "O–H", "length_Å": 1.346, "order": 0.3}, {"bond": "Si–N", "length_Å": 1.892, "order": 0.61}], "forming": [{"bond": "N–H", "length_Å": 1.155, "order": 0.55}, {"bond": "Si–O", "length_Å": 2.214, "order": 0.25}], "moving_hydrogen's_intrinsic_charge_e": 0.33, "centre's_intrinsic_charge_e": 1.28, "atoms_Å": "Si 0.000 0.000 0.000; C 0.876 0.183 -1.641; H 0.506 1.053 -2.190; H 1.955 0.258 -1.530; H 0.633 -0.692 -2.251; C -1.823 -0.131 -0.566; H -1.925 -0.991 -1.235; H -2.181 0.743 -1.118; H -2.511 -0.299 0.268; C 0.181 -1.600 0.969; H 1.160 -2.042 0.776; H -0.595 -2.319 0.701; H 0.116 -1.425 2.046; C -0.783 2.457 3.232; C -1.138 1.520 2.096; N -0.188 1.605 0.983; C -0.341 2.825 0.170; C 0.992 3.440 -0.203; H 0.202 2.217 3.635; H -1.513 2.370 4.038; H -0.769 3.500 2.910; H -1.144 0.491 2.462; H -2.146 1.721 1.721; H -0.921 2.589 -0.728; H -0.933 3.546 0.737; H 0.834 4.310 -0.842; H 1.534 3.758 0.688; H 1.625 2.729 -0.733; O 1.912 0.572 0.957; H 0.905 1.398 1.295; H 2.271 -0.017 1.620"}}, "rates": {"method": "Transition-state theory for this one path, with no tunnelling or recrossing, for a free precursor molecule in 100 Pa of the co-reactant. It's capped where the step or its reverse would outrun the collisions of hard spheres 5 Å across. Where the two bind by over about 90 kJ/mol, most of the precursor can be held as their complex, and reacts more slowly than this. It's the forward rate alone, in the high-pressure limit, so a small molecule at a reactor's pressure can be far slower, and a surface far faster. The rates aren't checked against measurements, and an error of 10 kJ/mol changes one 8-fold at 300 °C. The methods share their entropies, whose error can be tenfold too, and isn't in the spread.", "200 °C": {"log10_of_the_rate_per_s": {"ωB97M-V": -7.8, "PBE0-D3(BJ)": -7.6, "r²SCAN-D4": -6.9, "ωB97M(2)": -8.1, "CCSD(T)": -8.3}, "spread_across_methods_in_powers_of_ten": 1.4, "in_ωB97M-V": {"set_by": "the saddle", "ΔH_kJ_per_mol": 83, "log10_of_the_prefactor_of_exp(−ΔH/RT)_per_s": 1.3}}, "300 °C": {"log10_of_the_rate_per_s": {"ωB97M-V": -6.2, "PBE0-D3(BJ)": -5.9, "r²SCAN-D4": -5.3, "ωB97M(2)": -6.3, "CCSD(T)": -6.5}, "spread_across_methods_in_powers_of_ten": 1.2, "in_ωB97M-V": {"set_by": "the saddle", "ΔH_kJ_per_mol": 83, "log10_of_the_prefactor_of_exp(−ΔH/RT)_per_s": 1.4}}, "400 °C": {"log10_of_the_rate_per_s": {"ωB97M-V": -5.0, "PBE0-D3(BJ)": -4.8, "r²SCAN-D4": -4.3, "ωB97M(2)": -5.1, "CCSD(T)": -5.3}, "spread_across_methods_in_powers_of_ten": 1.0, "in_ωB97M-V": {"set_by": "the saddle", "ΔH_kJ_per_mol": 84, "log10_of_the_prefactor_of_exp(−ΔH/RT)_per_s": 1.5}}}, "species": [{"species": "SiMe3(NEt2)", "name": "(diethylamino)trimethylsilane", "formula": "C7H19NSi", "spin": "singlet", "starts_relaxed": {"by the learned potential": 36, "by DFT, until clearly higher": 3}, "in_PBE0-D3(BJ)": {"bonds_to_the_centre": [{"ligand": "Me", "count": 3, "distances_Å": {"Si–C": 1.878}, "bond_order": 0.84, "relaxed_force_constant_N_per_m": 275, "ligand's_intrinsic_charge_e": -0.32}, {"ligand": "NEt2", "count": 1, "distances_Å": {"Si–N": 1.729}, "bond_order": 0.85, "relaxed_force_constant_N_per_m": 401, "ligand's_intrinsic_charge_e": -0.35}], "angles_degrees": {"C–Si–C": [108, 109, 110], "C–Si–N": [109, 112]}, "centre's_charge_e": {"intrinsic": 1.28, "Bader": 2.94}, "dipole_moment_D": 0.32, "highest_filled_level_eV": -5.93, "orbital_gap_eV": 5.69, "zero_point_energy_kJ_per_mol": 656.9, "entropy_at_298_K_J_per_mol_K": 484, "strongest_harmonic_infrared_bands_[cm⁻¹,km/mol]": [[852, 158], [862, 114], [1224, 86], [1270, 104], [3120, 133]], "atoms_Å": "Si 0.000 0.000 0.000; C -1.567 -0.393 -0.958; H -1.468 -0.116 -2.010; H -2.422 0.154 -0.552; H -1.801 -1.460 -0.919; C 1.383 -1.047 -0.708; H 1.594 -0.787 -1.748; H 2.304 -0.913 -0.137; H 1.117 -2.107 -0.684; C -0.265 -0.419 1.804; H 0.626 -0.212 2.400; H -0.492 -1.484 1.901; H -1.101 0.134 2.236; C 2.299 2.632 -1.448; C 0.838 2.213 -1.400; N 0.438 1.669 -0.117; C 0.115 2.653 0.892; C -1.288 3.236 0.775; H 2.551 3.064 -2.420; H 2.521 3.380 -0.684; H 2.948 1.773 -1.272; H 0.201 3.066 -1.668; H 0.658 1.465 -2.179; H 0.235 2.204 1.881; H 0.849 3.466 0.848; H -1.451 3.683 -0.207; H -2.042 2.458 0.915; H -1.456 4.010 1.528"}}, {"species": "H2O", "name": "water", "formula": "H2O", "smiles": "O", "spin": "singlet"}, {"species": "SiMe3(OH)", "name": "hydroxytrimethylsilane", "formula": "C3H10OSi", "spin": "singlet", "starts_relaxed": {"by the learned potential": 24, "by DFT, until clearly higher": 1}, "in_PBE0-D3(BJ)": {"bonds_to_the_centre": [{"ligand": "Me", "count": 3, "distances_Å": {"Si–C": 1.87}, "bond_order": 0.85, "relaxed_force_constant_N_per_m": 286, "ligand's_intrinsic_charge_e": -0.32}, {"ligand": "OH", "count": 1, "distances_Å": {"Si–O": 1.661}, "bond_order": 0.79, "relaxed_force_constant_N_per_m": 433, "ligand's_intrinsic_charge_e": -0.47}], "angles_degrees": {"C–Si–C": [109, 111], "C–Si–O": [105, 110]}, "centre's_charge_e": {"intrinsic": 1.41, "Bader": 2.97}, "dipole_moment_D": 1.3, "highest_filled_level_eV": -7.99, "orbital_gap_eV": 7.66, "zero_point_energy_kJ_per_mol": 326.9, "entropy_at_298_K_J_per_mol_K": 370, "strongest_harmonic_infrared_bands_[cm⁻¹,km/mol]": [[743, 62], [858, 114], [888, 249], [929, 90], [1275, 119]], "atoms_Å": "Si 0.000 0.000 0.000; C 1.639 -0.864 0.254; H 2.250 -0.335 0.989; H 1.491 -1.885 0.611; H 2.212 -0.913 -0.675; C -0.991 0.028 1.575; H -0.461 0.569 2.361; H -1.182 -0.986 1.931; H -1.954 0.517 1.418; C 0.304 1.733 -0.632; H -0.638 2.258 -0.802; H 0.889 2.314 0.086; H 0.858 1.723 -1.574; O -0.938 -0.849 -1.076; H -0.595 -0.974 -1.959"}}, {"species": "HNEt2", "name": "diethylamine", "formula": "C4H11N", "smiles": "CCNCC", "spin": "singlet"}], "run_times": ["search over shapes, conformers and spins, with the learned potential OrbMol-v2, 4 runs (3 to 28 atoms): 13 to 100 s each on 4 vCPUs (AMD EPYC, Intel Xeon).", "PBE0-D3(BJ) relaxations and vibrations, in the DFT code (28 atoms): 122 s on 8 vCPUs (AMD EPYC).", "single points in four functionals, with PBE0's charges and bond orders, in the DFT code (28 atoms): 122 s on 8 vCPUs (AMD EPYC).", "PBE0-D3(BJ) relaxations and vibrations, in the DFT code, 3 runs (3 to 16 atoms): 7 to 40 s each on 4 vCPUs (AMD EPYC).", "single points in four functionals, with PBE0's charges and bond orders, in the DFT code, 3 runs (3 to 16 atoms): 13 to 66 s each on 4 vCPUs (AMD EPYC).", "CCSD(T) in a triple-zeta basis, and MP2 in a quadruple-zeta one, in the DFT code, 2 runs (28 to 31 atoms): 23 to 34 s each on one H200.", "CCSD(T) in a triple-zeta basis, and MP2 in a quadruple-zeta one, in the DFT code (3 atoms): 3 s on 4 vCPUs (AMD EPYC).", "CCSD(T) in a triple-zeta basis, and MP2 in a quadruple-zeta one, in the DFT code, 2 runs (15 to 16 atoms): 30 to 36 s each on 16 vCPUs (AMD EPYC).", "search for the saddle point, with the learned potential OrbMol-v2 (31 atoms): 959 s on 4 vCPUs (AMD EPYC).", "PBE0-D3(BJ) saddle search and vibrations, in the DFT code (31 atoms): 100 s on 16 vCPUs (AMD EPYC).", "single points in four functionals, with PBE0's charges and bond orders, in the DFT code (31 atoms): 87 s on 16 vCPUs (AMD EPYC)."]}